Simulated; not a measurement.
{"formula": "Ta2NiSe5", "space_group": "Cmcm", "property": "one free layer's structure and bands, and the energy to peel it off the crystal", "method": {"name": "r²SCAN+rVV10", "program": "dft", "known_error": "In our tests its exfoliation energies lay within the wide scatter of measurements for three crystals and 35% under the one measurement for a fourth, and of gapless layers only graphene has been compared, whose work function it put 0.3 eV too low."}, "notes": ["The layer's values leave out spin–orbit coupling.", "The shortest contact between the crystal's layers is Se–Se.", "The layer was relaxed with about 14 Å of vacuum between its images, keeping its symmetry, and wasn't tested for distortions or unstable vibrations. Its cell is converged to about 0.3% by its stress, with any steps made between relaxations in fixed cells.", "The space group and the ground state are the bulk crystal's, as are the sizes of the errors in the later notes, though their warnings about the method hold for the layer too."], "caution": "Some of these results are doubtful; see the notes after them.", "values": {"exfoliation_energy_meV_per_Å2": 20.3, "exfoliation_energy_meV_per_atom": 69, "layer_band_gap_eV": 0.0, "layer_states_at_fermi_level_per_eV_per_atom": 0.2, "layer_band_overlap_eV": 0.06, "layer_work_function_eV": 5.11, "layer_magnetic_order": "none", "layer_thickness_between_outermost_nuclei_Å": 4.32, "layer_strain_when_freed_percent": 0.0, "layer_spacing_in_the_crystal_Å": 6.47, "shortest_contact_between_layers_Å": 3.73}, "structure": {"free_layer": {"layer_group_in_its_standard_setting": "pmmn", "cell": {"a": 3.497, "b": 15.649, "gamma": 90.0}, "columns": ["element", "x", "y", "height_Å"], "atoms": [["Ni", 0.75, 0.25, -0.607], ["Ni", 0.25, 0.75, 0.607], ["Ta", 0.25, 0.1106, -0.362], ["Ta", 0.25, 0.3894, -0.362], ["Ta", 0.75, 0.6106, 0.362], ["Ta", 0.75, 0.8893, 0.362], ["Se", 0.75, 0.1396, -2.161], ["Se", 0.75, 0.3604, -2.161], ["Se", 0.25, 0.549, -1.334], ["Se", 0.25, 0.951, -1.334], ["Se", 0.75, 0.75, -0.984], ["Se", 0.25, 0.25, 0.984], ["Se", 0.75, 0.049, 1.334], ["Se", 0.75, 0.451, 1.334], ["Se", 0.25, 0.6396, 2.161], ["Se", 0.25, 0.8604, 2.161]], "relaxed_in": "r²SCAN+rVV10"}, "bulk_crystal": {"cell": {"a": 3.497, "b": 12.941, "c": 15.649}, "sites": [["Ni", "4c", 0, 0.2035, 0.25], ["Ta", "8f", 0, 0.2777, 0.611], ["Se", "4c", 0, 0.8265, 0.25], ["Se", "8f", 0, 0.0834, 0.1393], ["Se", "8f", 0, 0.3532, 0.0487]], "relaxed_in": "r²SCAN+rVV10", "starting_structure": "a calculated one from the Materials Project"}}, "ground_state": {"method": "r²SCAN+rVV10", "program": "dft", "energy_above_hull_meV_per_atom": 0, "magnetic_order": "none"}, "notes_on_the_results": {"notes": ["The layer's bands overlap only slightly, and the method makes gaps too narrow, so the real layer may have one.", "The remaining notes are on the crystal's structure and ground state.", "The ground state's bands, in r²SCAN+rVV10, touch or overlap only slightly, and that functional can close a real gap."]}, "run_times": {"this_property": ["r²SCAN+rVV10 single point, 12 runs (16 atoms): from 24 s (64 k-points, cell with vacuum) to 1.8 min (704 k-points) on 16 vCPUs (AMD EPYC), summing to 12 min.", "r²SCAN+rVV10 relaxation in a fixed cell, 3 runs (16 atoms, 64 k-points, cell with vacuum): from 37 s (5 steps) to 54 s (6 steps) on 16 vCPUs (AMD EPYC), summing to 2.2 min.", "r²SCAN+rVV10 single point with band energies, 3 runs (16 atoms, 64 k-points, cell with vacuum): from 34 s (bands at 51 k-points) to 53 s (bands at 86 k-points) on 16 vCPUs (AMD EPYC), summing to 2.1 min.", "Together these used 4.3 vCPU-hours."]}}